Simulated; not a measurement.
{"series": "Loss of MeCp from M(MeCp) as a radical, in the gas", "what_changes": "the central atom, M", "about": "These values are gathered from the members' own records, and the series may have further members that aren't given here. A pair of members is compared in the methods that have both. The methods disagree on it if two put it in opposite orders, each by more than any stated margin, and it's otherwise too close to tell if one is within that margin. Signs are counted likewise. A percentage is null where the mean size is within the margin. Agreement between methods doesn't show that they're right.", "quantities": [{"quantity": "the reaction's enthalpy at 298 K, in kJ/mol", "methods_and_checks": [{"for": ["Li(MeCp)", "Ga(MeCp)", "In(MeCp)"], "about": "Single points, in Gaussian bases, on PBE0-D3(BJ) structures, with shared vibrational and spin–orbit terms. CCSD(T) is in a triple-zeta basis, with MP2's correction to quadruple zeta. A member may never have been made. The check that follows covers only the members that are marked as within it. On 36 measured main-group bond enthalpies (nearly all to H, halogens or alkyls, and none of them to Ga or In), ωB97M-V is off by a mean of 10 kJ/mol (3.1%), and passes the marks that were set beforehand."}, {"for": ["Cu(MeCp)", "Ag(MeCp)"], "about": "Single points, in Gaussian bases, on PBE0-D3(BJ) structures, with shared vibrational and spin–orbit terms. CCSD(T) is in a triple-zeta basis, with MP2's correction to quadruple zeta. A member may never have been made. The check that follows covers only the members that are marked as within it. On 30 measured transition metals' bond enthalpies (nearly all to F, Cl or methyl, and none of them to Zr or Hf), ωB97M-V is off by a mean of 18 kJ/mol (4.8%), and passes the marks that were set beforehand."}], "members": [{"member": "Li(MeCp)", "ωB97M-V": 347.4, "PBE0-D3(BJ)": 329.9, "r²SCAN-D4": 323.6, "ωB97M(2)": 343.8, "CCSD(T)": 345.2}, {"member": "Cu(MeCp)", "note": "ωB97M-V's reaction energy is 28 kJ/mol below CCSD(T)'s 253 (both electronic), so the main value is unsure. The DFT code warned of Cu in CCSD(T) (reference not lowest), so that method's value is less sure.", "ωB97M-V": 219.1, "PBE0-D3(BJ)": 194.8, "r²SCAN-D4": 203.0, "ωB97M(2)": 237.9, "CCSD(T)": 247.6}, {"member": "Ag(MeCp)", "ωB97M-V": 138.9, "PBE0-D3(BJ)": 132.1, "r²SCAN-D4": 136.3, "ωB97M(2)": 142.4, "CCSD(T)": 146.8}, {"member": "Ga(MeCp)", "ωB97M-V": 337.7, "PBE0-D3(BJ)": 335.7, "r²SCAN-D4": 334.0, "ωB97M(2)": 353.3, "CCSD(T)": 346.1}, {"member": "In(MeCp)", "note": "In has a degenerate ground state, whose spin–orbit lowering (about 19 kJ/mol to first order) is treated only roughly, and may be missed in part or wholly. Every method shares that error.", "ωB97M-V": 293.8, "PBE0-D3(BJ)": 289.8, "r²SCAN-D4": 288.4, "ωB97M(2)": 309.6, "CCSD(T)": 303.1}], "agreement": {"margin": 4.0, "all methods": {"on_each_member's_sign": {"agree": 5, "disagree": 0}, "on_each_pair's_order": {"agree": 9, "disagree": 1}}, "PBE0-D3(BJ) against ωB97M-V": {"on_each_member's_sign": {"agree": 5, "disagree": 0}, "on_each_pair's_order": {"agree": 9, "disagree": 1}, "mean_difference": -10.9, "mean_absolute_difference_as_percent_of_the_mean_size": 4.1, "mean_absolute_difference_in_changes_between_members_as_percent_of_their_mean_size": 10.8}, "r²SCAN-D4 against ωB97M-V": {"on_each_member's_sign": {"agree": 5, "disagree": 0}, "on_each_pair's_order": {"agree": 9, "disagree": 1}, "mean_difference": -10.3, "mean_absolute_difference_as_percent_of_the_mean_size": 3.9, "mean_absolute_difference_in_changes_between_members_as_percent_of_their_mean_size": 10.2}, "ωB97M(2) against ωB97M-V": {"on_each_member's_sign": {"agree": 5, "disagree": 0}, "on_each_pair's_order": {"agree": 9, "disagree": 1}, "mean_difference": 10.0, "mean_absolute_difference_as_percent_of_the_mean_size": 4.3, "mean_absolute_difference_in_changes_between_members_as_percent_of_their_mean_size": 10.7}, "CCSD(T) against ωB97M-V": {"on_each_member's_sign": {"agree": 5, "disagree": 0}, "on_each_pair's_order": {"agree": 9, "disagree": 0, "too_close_to_tell": 1}, "mean_difference": 10.4, "mean_absolute_difference_as_percent_of_the_mean_size": 4.2, "mean_absolute_difference_in_changes_between_members_as_percent_of_their_mean_size": 11.7}}}]}